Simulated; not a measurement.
{"step": "N2H4* → 2 NH2*", "covered_by": "(EtCp)*, 2 in the cell, or 1.3 a nm²", "abbreviations": {"EtCp": "ethylcyclopentadienyl, C7H9"}, "face": "Ru(0001)", "about": "Part of a network of reactions for the thermal atomic layer deposition of Ru on itself. The slab was cut from the crystal at rev-vdW-DF2's lattice (a = 2.711, c = 4.276 Å), and is 6.4 Å thick, with its lowest 50% of atoms held. In rev-vdW-DF2's tests of this slab with Cl, CO and an adatom, a finer k-mesh than the energies' moved an energy of adsorption by up to 0.01 eV (0.5%), a wider cell (where the site was the same) by 0.01 eV (0.6%), and more held layers by 0.07 eV (3.3%), where the percentages are of those energies' mean size.", "method": "Plane-wave PAW DFT in our DFT code. rev-vdW-DF2 made the structures and vibrations, from starts that learned potentials proposed, and r²SCAN+rVV10, optB88-vdW and RPBE are single points on those structures. optB88-vdW is close kin to rev-vdW-DF2, so their agreement shows little. RPBE has no dispersion, so it binds large fragments too weakly, to the slab and to each other. A star marks what is adsorbed. Energies are electronic, with no zero-point energy unless they say so. PET-MAD ran with D3 dispersion. The slab is Ru100, with its lowest 50 atoms held, in a cell of 1.59 nm² by 25 Å, with a dipole correction. Its k-mesh is 2×2 shifted for structures and 3×3 shifted for energies, which are extrapolated from a Gaussian smearing of 0.2 eV. Each energy had a search for lower electronic states. rev-vdW-DF2's also tested for a magnet, and the other methods have spin only where it found one. In a bond or a structure the slab's atoms are marked (s) and the layer's (l), and z is from the slab's highest atom under the layer alone. Atoms count as bonded within 1.22 times the sum of their covalent radii plus 0.1 Å, and hollows of different stacking aren't told apart. Wavenumbers are with the slab held still, so by the reduced mass the stretch of a bond to one of its atoms is too low, by up to about half where that atom is much the lighter. The layer is held still too, so the stretch of a heavy atom's bond to one of its light atoms can be several times too low. The layer's copies are spectators, and whatever the equation names is added to them. Every structure has that same count, which stay whole on the slab but are arranged anew, and its energy is taken against the layer alone, as its own search arranged it, which needn't be the lowest way. What is added can squeeze the spectators into the rest of a small cell, which can cost more than on a wide face at this coverage. Only a metal atom that is added, bare or in a complex, may bond to spectators, and not if one of its ligands is their like. Any other bond to one counts as another species, and so as another step. Whether such a layer would form, or last at a process's temperature, isn't tested here. Each reactant and product is at its lowest found, in a cell of its own with the whole layer.", "the_layer_alone_in_rev-vdW-DF2": {"copies_by_their_bonds": {"C to 1 Ru (×5)": 2}}, "search": "The learned potential PET-MAD began 18 scans and 40 guesses with the bonds half made, tried tops in 64 further arrangements of the spectators, and refined the lowest. DFT tried 3 of its lowest paths, and a lower one may exist. Moves between sites, of the spectators too, are taken to be faster than the step.", "known_errors": ["Against 15 barriers of small molecules on Ru, Rh, Ir and NiAl, derived from measurements (three are those of functionals that match molecular beams, one of them RPBE), the mean absolute error was 0.41 eV (46% of the mean size) in rev-vdW-DF2, 0.50 (55%) in r²SCAN+rVV10, 0.35 (39%) in optB88-vdW and 0.16 (18%) in RPBE. On average rev-vdW-DF2 put the 7 from the gas 0.56 eV (77%) too low, the 5 splittings on the surface 0.29 eV (31%) too low and the 3 recombinations 0.28 eV (22%) too high. In rev-vdW-DF2, 29 differences between them of over 0.2 eV (0.87 on average) were 58% off, and 86% had the right sign. So rev-vdW-DF2 missed our pass mark (0.2 eV and 25%, with differences under 50% off and 85% right in sign). RPBE met it. Trends between faces are barely tested. No measured case had a halogen, a precursor or a large ligand, or was on Mo or a silicide.", "That check is of clean faces. Among spectators only two values were checked, water's binding among O on Ru and CO's barrier to burning among O on Rh (with 0.44 of a layer, against the measured 0.5), and the mean absolute error was 0.18 eV (20% of the mean size) in rev-vdW-DF2, 0.33 (37%) in r²SCAN+rVV10, 0.18 (21%) in optB88-vdW and 0.27 (30%) in RPBE. These are too few for a pass.", "A lower arrangement may exist. A fragment that is no step's reactant has seldom had such a start.", "Of 161 random states and tops on covered faces, a search twice as long from another seed found one lower by over 0.1 eV for 29 (18%), by 1.12 eV at most, and only a higher one for 25. It found one for 1 of the 2 that had none.", "In 14 random cases with no spin in the narrower cells, VASP's r²SCAN+rVV10 gave the saddles' heights over their two ends within 0.008 eV of this program's on average (1.0% of their mean size), and 0.04 eV at worst."], "outcome": "The top is a saddle that was converged on DFT's forces, with a negative curvature along its mode. DFT relaxations from its two sides gave the structures before and after it. Those could stop at 0.05 eV/Å, so either may be a shelf and no true minimum.", "top_above_the_reactants_eV": {"covered": {"rev-vdW-DF2": 0.34, "r²SCAN+rVV10": 0.42, "optB88-vdW": 0.27, "RPBE": 0.45, "range": "0.18 eV, 49% of their mean size (0.15 eV without RPBE)"}, "clean": {"rev-vdW-DF2": 0.31, "r²SCAN+rVV10": 0.4, "optB88-vdW": 0.26, "RPBE": 0.29}}, "top_above_the_free_molecule_eV": {"covered": {"rev-vdW-DF2": -1.13, "r²SCAN+rVV10": -1.2, "optB88-vdW": -1.15, "RPBE": -0.06, "range": "1.14 eV, 129% of their mean size (0.07 eV without RPBE)", "signs": "agree"}, "clean": {"rev-vdW-DF2": -1.43, "r²SCAN+rVV10": -1.51, "optB88-vdW": -1.41, "RPBE": -0.49}}, "top_above_the_products_eV": {"covered": {"rev-vdW-DF2": 2.03, "r²SCAN+rVV10": 2.14, "optB88-vdW": 2.0, "RPBE": 2.53, "range": "0.53 eV, 24% of their mean size (0.14 eV without RPBE)"}, "clean": {"rev-vdW-DF2": 1.96, "r²SCAN+rVV10": 2.16, "optB88-vdW": 1.94, "RPBE": 1.89}}, "reaction_energy_eV": {"covered": {"rev-vdW-DF2": -1.7, "r²SCAN+rVV10": -1.72, "optB88-vdW": -1.73, "RPBE": -2.08, "range": "0.38 eV, 21% of their mean size (0.03 eV without RPBE)", "signs": "agree"}, "clean": {"rev-vdW-DF2": -1.65, "r²SCAN+rVV10": -1.76, "optB88-vdW": -1.67, "RPBE": -1.59}}, "rise_of_the_top_from_the_clean_face_eV": {"rev-vdW-DF2": 0.3, "r²SCAN+rVV10": 0.31, "optB88-vdW": 0.27, "RPBE": 0.43, "range": "0.16 eV, 49% of their mean size (0.04 eV without RPBE)", "signs": "agree"}, "rates": {"about": "By transition-state theory, at kT/h over the highest in free energy of the top and the two sides, with no tunnelling, diffusion or count of equivalent paths. Where two fragments meet, a constant is per site, and is to be multiplied by both coverages. The adsorbate's atoms vibrate harmonically on a rigid slab, with imaginary modes and those under 50 cm⁻¹ raised to that, which understates the entropy of what is loosely bound. They leave out the layer's own vibrations and the entropy of its arrangements.", "°C": [200, 300, 400], "forward": {"rev-vdW-DF2_zero_point_change_to_the_top_eV": -0.1, "rev-vdW-DF2_prefactor_over_the_top_at_300_°C_per_s": "7.7e+12", "log10_rate_constant_per_s": {"rev-vdW-DF2": [10.3, 10.8, 11.2], "r²SCAN+rVV10": [9.4, 10.1, 10.6], "optB88-vdW": [11.0, 11.4, 11.7], "RPBE": [9.1, 9.8, 10.3], "range": [1.9, 1.6, 1.4], "range_without_RPBE": [1.6, 1.3, 1.1]}}, "backward": {"rev-vdW-DF2_zero_point_change_to_the_top_eV": -0.01, "rev-vdW-DF2_prefactor_over_the_top_at_300_°C_per_s": "1.1e+13", "log10_rate_constant_per_s": {"rev-vdW-DF2": [-8.5, -4.7, -2.1], "r²SCAN+rVV10": [-9.6, -5.6, -2.8], "optB88-vdW": [-8.2, -4.4, -1.8], "RPBE": [-13.8, -9.1, -5.8], "range": [5.6, 4.7, 4.0], "range_without_RPBE": [1.4, 1.2, 1.0]}}, "from_the_gas": {"about": "Of an ideal gas that is trapped at every collision, and then either leaves or takes this step, on 15 sites a nm². It assumes a free way to where the path begins, which may be a ready hole in the layer, so the real chance may be orders of magnitude lower.", "collisions_per_site_and_s_at_10_Pa": [14000.0, 13000.0, 12000.0], "log10_chance_per_collision_if_the_way_in_is_free": {"rev-vdW-DF2": [0.0, 0.0, 0.0], "r²SCAN+rVV10": [0.0, 0.0, 0.0], "optB88-vdW": [0.0, 0.0, 0.0], "RPBE": [-3.3, -3.4, -3.4], "range": [3.3, 3.4, 3.4], "range_without_RPBE": [0.0, 0.0, 0.0]}}}, "in_rev-vdW-DF2": {"apart": {"N2H4*": "N to 1 Ru (×2)", "NH2*": "N to 2 Ru"}, "along_the_path": {"before": {"eV_against_the_top_on_the_structures_mesh": -0.27, "parting_N1–N4_Å": 1.49, "bonded": "N to 1 Ru (×2)"}, "top": {"eV_against_the_top_on_the_structures_mesh": 0.0, "parting_N1–N4_Å": 1.86, "bonded": "N to 1 Ru (×2)"}, "after": {"eV_against_the_top_on_the_structures_mesh": -1.96, "parting_N1–N4_Å": 3.04, "bonded": "N to 2 Ru (×2)"}}, "at_the_top": {"bonds_to_the_slab_Å": {"N1–Ru(s)": [2.06], "N4–Ru(s)": [2.06]}, "own_bonds_Å": {"N1–H2": 1.03, "N1–H3": 1.03, "N4–H5": 1.03, "N4–H6": 1.03}, "bader_charge_e": -0.13, "bader_charges_e": {"N1": -0.79, "H2": 0.36, "H3": 0.36, "N4": -0.79, "H5": 0.36, "H6": 0.36}, "work_function_eV": {"the_layer_alone": 4.08, "with_it": 3.52}, "wavenumbers_cm-1": "413i 119 134 208 421 433 538 559 799 848 869 888 1420 1442 3281 3285 3405 3406", "to_the_nearest_spectators_Å": ["N4–H(l) 3.08", "H2–H(l) 3.18"], "structure_Å": "N1 0.00 0.00 1.98; H2 0.62 0.61 2.52; H3 -0.85 -0.21 2.52; N4 0.93 -1.61 1.98; H5 0.31 -2.23 2.51; H6 1.77 -1.39 2.52; Ru(s) -0.21 0.36 -0.04; Ru(s) 1.14 -1.97 -0.04; H(l) 2.08 -4.45 2.27; H(l) 1.65 3.62 2.34"}}, "notes": ["Some of the clean face's values are from a cell of another width."], "doubts": ["The barrier to getting through the layer from the gas has no estimate here, and may be what limits this step."], "run_times": ["a search for a fragment's layers with the learned potential PET-MAD (244 atoms): 4,527 s on 16 vCPUs (AMD EPYC).", "anneals by molecular dynamics, and relaxations with a learned potential, and not DFT (132 atoms): 118 s on one shared H100.", "relaxations with a learned potential, and not DFT (132 atoms): 2 s on one shared H100.", "rev-vdW-DF2 relaxation of a slab in our DFT code, 4 runs (132 atoms): 571 to 856 s each on 16 vCPUs (AMD EPYC).", "rev-vdW-DF2 single point on a slab in our DFT code, with a search for lower electronic states, 4 runs (132 to 138 atoms): 70 to 841 s each on 16 vCPUs (AMD EPYC, Intel Xeon).", "a search for a fragment's poses with the learned potential PET-MAD (106 atoms): 143 s on 16 vCPUs (AMD EPYC).", "a search for a step's saddles with the learned potential PET-MAD, 2 runs (106 to 138 atoms): 2,220 to 3,675 s each on 16 vCPUs (AMD EPYC, Intel Xeon).", "a search for a fragment's poses among spectators with the learned potential PET-MAD (138 atoms): 487 s on 16 vCPUs (AMD EPYC).", "rev-vdW-DF2 search for a saddle and its ends in our DFT code, with the learned potential PET-MAD choosing the steps (138 atoms): 5,190 s on 16 vCPUs (Intel Xeon).", "r²SCAN+rVV10 single point on a slab in our DFT code, with a search for lower electronic states, 2 runs (132 to 138 atoms): 761 to 1,544 s each on 16 vCPUs (Intel Xeon).", "optB88-vdW single point on a slab in our DFT code, with a search for lower electronic states, 2 runs (132 to 138 atoms): 148 to 393 s each on 16 vCPUs (AMD EPYC, Intel Xeon).", "RPBE single point on a slab in our DFT code, with a search for lower electronic states, 2 runs (132 to 138 atoms): 111 to 130 s each on 16 vCPUs (AMD EPYC, Intel Xeon).", "rev-vdW-DF2 force constants of an adsorbate by finite differences in our DFT code (138 atoms): 1,704 s on 16 vCPUs (AMD EPYC)."]}